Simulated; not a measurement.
{"molecule": "C7F8", "what": "The cross section and rate for the ionisation of octafluorotoluene by electrons, with its polarisability, in the gas", "formula": "C7F8", "smiles": "Fc1c(F)c(F)c(F)c(F)c1C(F)(F)F", "about": "Each species is calculated as one molecule in vacuum, in its lowest form found. Molecules are chosen to fill series, and some have never been made.", "series": ["The ions of unsaturated perfluorocarbons, in the gas"], "method": {"structure": "The lowest form found of the neutral, a singlet, from starts that the learned potential OrbMol-v2 proposed. It was relaxed in ωB97X-D3(BJ), in PySCF.", "cross_section": "The binary-encounter-Bethe (BEB) model of Kim and Rudd (Phys. Rev. A 50, 3954), a formula with no fitted constant, on the binding and kinetic energies of Hartree–Fock orbitals from PySCF 2.15.1. Those are in def2-TZVP. The level with the largest share (99%) of the orbital that ωB97X-D3(BJ)'s ion lacks is moved to ωB97M-V's vertical ionisation energy, as is any that lies above that, and the others keep Hartree–Fock's energies, which are often too deep. The rates depend strongly on those levels, so they're rougher than the peak. It's the total over all the ions that a collision gives, but leaves out excitation followed by autoionisation. Orbitals of like energies are listed together.", "on_G₀W₀'s_levels": "The same sum, on ωB97X-D3(BJ)'s orbitals in that basis, with their binding energies from PySCF's G₀W₀ (density-fitted, by analytic continuation), and with no level moved. Each estimates a band of the photoelectron spectrum, without spin–orbit coupling, though beyond about 20 eV a real band often breaks up into satellites. Levels that DFT puts deeper than 40 eV only keep DFT's energies, and are marked so. A level's make-up is Löwdin's, in the free atoms' orbitals.", "dipole_and_polarisability": "ωB97M-V without its VV10 term, in PySCF, with all electrons in x2c-TZVPPall and diffuse functions. The polarisability is the electronic part alone, from the dipole in small static fields."}, "checks_against_measurements": ["On 13 measured peak cross sections of main-group molecules (etchants, CO2 and halides of Si, Ga, Ge and Sn), BEB on Hartree–Fock's levels is off by a mean of 1.54 Å² (20.6%), and it misses the limits that were set beforehand (20% in values, 50% in their differences, and 85% of those with the right sign). Its mean signed error is -9.8%, and its largest is 3.71 Å². Its differences between related molecules are 38% off, and 10 of the 11 that are clearly not zero have the right sign. On those 13, BEB on G₀W₀'s levels is off by 22.7%, and misses the limits too. On 7 more (alcohols, oxides of nitrogen and C2H2), which are too few to judge, the two are off by 12.5% and 20.6%, or 16.1% and 19.5% with a rough value for SiMe4.", "The rates, and the cross sections away from the peak, aren't checked.", "On 240 measured photoelectron bands up to 20 eV, of 50 small closed-shell molecules with no metal (matched in order), G₀W₀ is off by a mean of 0.24 eV (1.6%) and at most 1.0 eV, which passes the limit of 3% that was set beforehand. On 58 measured first bands of closed shells, many with heavy atoms, G₀W₀ is off by a mean of 0.15 eV (1.3%) and at most 0.5 eV, which passes the limit of 3% that was set beforehand. Radicals' aren't checked.", "On 16 measured polarisabilities (of hydrides, halides, three metallocenes and OsO4), ωB97M-V is off by a mean of 0.31 Å³ (3.6%), which passes the limit of 6% that was set beforehand, as do its trends. Its mean signed error is -2.2%, and its largest is 0.93 Å³. Its differences between related molecules are 11% off, and 23 of the 23 that are clearly not zero have the right sign."], "vertical_ionisation_energy_eV": {"ωB97M-V": 10.08, "PBE0-D3(BJ)": 10.0, "r²SCAN-D4": 9.77, "B2GP-PLYP-D3(BJ)": 10.2}, "Hartree–Fock_orbitals_[binding_eV,kinetic_eV,electrons]": [[10.6, 46.1, 2, "moved to the ionisation energy"], [11.1, 42.4, 2], [15.1, 47.6, 2], [16.2, 72.3, 2], [16.7, 73.3, 2], [17.8, 77.6, 2], [18.3, 92.6, 4], [18.4, 80.2, 2], [18.6, 91.3, 2], [19.3, 90.0, 4], [19.8, 84.5, 8], [20.5, 76.6, 4], [21.0, 75.2, 4], [21.2, 65.7, 2], [21.5, 74.3, 4], [22.8, 75.0, 6], [23.4, 63.0, 4], [25.5, 64.5, 4], [27.4, 68.4, 2], [29.6, 58.2, 2], [30.6, 53.5, 2], [33.7, 47.0, 2], [45.3, 103.8, 8], [46.1, 98.4, 6], [47.6, 90.9, 2], [310.5, 436.0, 14], [717.3, 1013.4, 16]], "BEB_cross_section_Å²": {"12 eV": 0.274, "15 eV": 0.84, "20 eV": 2.12, "30 eV": 6.66, "50 eV": 12.5, "70 eV": 15.2, "100 eV": 16.4, "200 eV": 15.1, "500 eV": 10.0, "1000 eV": 6.39}, "its_peak": {"eV": 114, "Å²": 16.5}, "BEB_rate_coefficient_for_Maxwellian_electrons_m³_per_s": {"kT = 2 eV": {"value": 1.4e-16, "with_the_methods'_highest_and_lowest_ionisation_energies": [1.4e-16, 1.6e-16]}, "kT = 3 eV": {"value": 1.2e-15, "with_the_methods'_highest_and_lowest_ionisation_energies": [1.2e-15, 1.3e-15]}, "kT = 5 eV": {"value": 9.7e-15, "with_the_methods'_highest_and_lowest_ionisation_energies": [9.5e-15, 1e-14]}, "kT = 10 eV": {"value": 6.7e-14, "with_the_methods'_highest_and_lowest_ionisation_energies": [6.7e-14, 6.8e-14]}}, "on_G₀W₀'s_levels": {"G₀W₀_levels_[binding_eV,kinetic_eV,electrons,make-up]": [[10.2, 54.7, 2, "70% C 2p, 26% F 2p"], [10.6, 50.4, 2, "74% C 2p, 22% F 2p"], [13.4, 60.6, 2, "48% F 2p, 48% C 2p"], [14.4, 78.8, 4, "64% F 2p, 32% C 2p"], [15.6, 93.0, 4, "92% F 2p"], [16.0, 87.4, 6, "89% F 2p"], [16.5, 90.9, 4, "96% F 2p"], [17.1, 84.2, 8, "95% F 2p"], [17.7, 71.5, 4, "76% F 2p, 22% C 2p"], [18.4, 55.2, 2, "51% F 2p, 45% C 2p"], [18.4, 73.8, 2, "67% F 2p, 30% C 2p"], [19.0, 74.4, 4, "66% F 2p, 28% C 2p"], [19.4, 72.0, 2, "59% F 2p, 31% C 2p"], [20.4, 76.4, 4, "70% F 2p"], [20.7, 72.2, 4, "65% F 2p, 23% C 2p"], [20.8, 57.0, 2, "51% C 2p, 42% F 2p"], [22.5, 64.9, 2, "35% C 2p, 35% F 2p"], [22.6, 69.2, 2, "45% F 2p, 29% C 2p"], [24.0, 69.2, 2, "31% F 2p, 27% C 2p"], [25.4, 60.9, 2, "46% C 2s, 30% C 2p"], [26.1, 55.1, 2, "47% C 2s, 34% C 2p"], [28.6, 47.9, 2, "57% C 2s, 32% C 2p"], [38.8, 104.1, 8, "80% F 2s"], [39.5, 97.5, 6, "74% F 2s"], [40.0, 89.1, 2, "67% F 2s, 21% C 2s", "DFT's"], [283.9, 435.5, 14, "99% C 1s", "DFT's"], [675.4, 1012.8, 16, "100% F 1s", "DFT's"]], "BEB_cross_section_Å²": {"12 eV": 0.281, "15 eV": 0.913, "20 eV": 3.2, "30 eV": 9.1, "50 eV": 15.8, "70 eV": 18.6, "100 eV": 19.8, "200 eV": 17.9, "500 eV": 11.7, "1000 eV": 7.42}, "its_peak": {"eV": 108, "Å²": 19.9}, "BEB_rate_coefficient_for_Maxwellian_electrons_m³_per_s": {"kT = 2 eV": 1.6e-16, "kT = 3 eV": 1.6e-15, "kT = 5 eV": 1.3e-14, "kT = 10 eV": 8.9e-14}, "agreement": "Its first level, at 10.19 eV, is 1% above ωB97M-V's vertical ionisation energy. Its peak is 20% above that on Hartree–Fock's levels, and its rate at kT = 3 eV is 26% above theirs."}, "in_ωB97M-V": {"dipole_moment_D": 0.98, "mean_polarisability_Å³": 13.0}, "atoms_in_ωB97X-D3(BJ)_Å": "F 0.000 0.000 0.000; C 0.648 1.159 -0.093; C 2.044 1.101 -0.124; F 2.664 -0.076 -0.062; C 2.789 2.274 -0.218; F 4.115 2.221 -0.247; C 2.139 3.509 -0.281; F 2.848 4.632 -0.368; C 0.748 3.550 -0.252; F 0.155 4.742 -0.316; C -0.025 2.384 -0.155; C -1.539 2.532 -0.118; F -1.983 3.139 -1.234; F -1.913 3.286 0.931; F -2.171 1.358 -0.017", "run_times": ["ωB97X-D3(BJ) relaxations of a neutral species, with its vibrations, and its single points in four functionals and with spin–orbit coupling, and its ions at that structure, its Hartree–Fock orbitals and its dipole in small fields, in PySCF (15 atoms): 625 s on 16 vCPUs (AMD EPYC).", "ωB97X-D3(BJ) single points of a neutral and its cation, with the neutral's Hartree–Fock orbitals and G0W0 levels, in PySCF (15 atoms): 338 s on 16 vCPUs (Intel Xeon)."]}